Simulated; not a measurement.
{"formula": "CaMgSi", "space_group": "P2_1/m", "property": "Bader charges", "method": {"name": "r²SCAN, with Bader's analysis of the density", "program": "our DFT code", "known_error": "In our tests on over 100 crystals, our DFT code's and VASP's mean charges of an element differed by 0.01 e in the median, and by about 0.3 e at most, in perchlorates, where our DFT code's match a calculation with all the electrons."}, "notes": ["Sites are numbered by element in the order of the structure's list, and are given only where an element's atoms differ by 0.05 e or more.", "A Bader charge is not an oxidation state: in a salt it's usually smaller, and in an alloy it also counts how the atoms share the space.", "Our own script averages the atoms' charges, and gives any maximum of the density on a bond between two like atoms of a non-metal or metalloid to those atoms."], "caution": "The crystal's structure or ground state is in some doubt; see the notes after the results.", "structure": {"cell": {"a": 7.334, "b": 4.431, "c": 12.625, "beta": 90.17}, "sites": [["Ca", "2e", 0.0074, 0.25, 0.2959], ["Ca", "2e", 0.5207, 0.25, 0.3779], ["Ca", "2e", 0.6494, 0.25, 0.0859], ["Mg", "2e", 0.0147, 0.25, 0.908], ["Mg", "2e", 0.1488, 0.25, 0.5405], ["Mg", "2e", 0.6497, 0.25, 0.7909], ["Si", "2e", 0.2268, 0.25, 0.0906], ["Si", "2e", 0.2773, 0.25, 0.7505], ["Si", "2e", 0.7709, 0.25, 0.5778]], "relaxed_in": "r²SCAN", "starting_structure": "a calculated one from the Alexandria database"}, "values": {"mean_charges_e": {"Ca": 1.35, "Mg": 1.47, "Si": -2.82}, "charges_of_unlike_sites_e": {"Si1": -2.94, "Si2": -2.71, "Si3": -2.81}, "mean_basin_volumes_Å3": {"Ca": 14.9, "Mg": 7.7, "Si": 45.7}}, "ground_state": {"method": "r²SCAN", "program": "our DFT code", "energy_above_hull_meV_per_atom": 8, "magnetic_order": "none"}, "notes_on_the_results": {"notes": ["The remaining notes are on the crystal's structure and ground state.", "The crystal lies 8 meV per atom above another structure of this formula, a measured one (COD 4000954) in space group Pnma.", "In r²SCAN, a gap as narrow as this crystal's is often half the real one, or less."]}, "run_times": {"this_property": ["Our DFT code, r²SCAN single point with Bader charges (18 atoms, 100 k-points): 12 s on 16 vCPUs (AMD EPYC)."]}}